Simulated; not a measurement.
{"material": "Y(0001) on KCl(001) (rock salt structure)", "family": "metal films on oxides and halides", "design": {"metal": "Y(0001)", "substrate": "KCl(001)"}, "interface": "Y(0001) on KCl(001) (rock salt structure)", "metal_structure": "hcp", "model": "A clean film on a clean face, at 0 K. It is strained to a common cell with at least six of its atoms to a layer, and never to a smaller one or a multiple of that, even where the two lattices match, so it usually meets the face at many different sites. The work of adhesion is the work to part them, or twice the metal's surface energy if that is less. The contact angle follows from it by the Young–Dupré equation.", "method": "r²SCAN+rVV10 with PAW, in the DFT code. The learned potential PET-MAD searched for the face's reconstruction and the film's placing, and DFT relaxed the lowest that it found, with the ceramic's lower half held and the film's outer layers rigid. There is no dipole correction. Each material's crystal, the ceramic's surface energy and the metal's were calculated once beforehand, and aren't among this design's timed runs. The crystals are from the DFT code, and a surface energy whose method isn't given above is from the DFT code.", "check_against_measurements": {"summary": "The work of adhesion was compared with published wetting, mostly read at second hand (Harding 1970, Ogino 1973, Li 1992, Gladkikh 2015, and others). Nearly all is of liquid drops, whose works were divided by 0.78, the median ratio of the liquids' measured tensions to the calculated surface energies. On 46 pairs, changes were 0.73 J/m² off, against 0.84 for predicting none, but changes of substrate alone were no better than predicting none, and Fe, Co and Ni on silica came out about 1 J/m² too low. So the least change is supported only for a change of metal. A single contact angle, fitted to all pairs, does better, at 0.60. Pairs that reacted in the laboratory were left out, though some are allowed here, such as Ti on MgO. The angle was not scored, and the height and the barrier are unchecked. Three pairs that were found later, on Y₂O₃ and BaTiO₃, were missed by 0.4 to 0.6 J/m², and leave those figures nearly as they are. Only 16 of the listed crystals were compared, so the rest are unchecked, as are films of Sb, Bi and compounds.", "properties": {"work of adhesion": {"bar": "missed, with an error in a change of 0.73 J/m² where at most 0.45 was allowed, and 73% of signs right where 80% were needed", "least_change_taken_as_resolved": "0.8 J/m²"}}, "failed": {"a work of adhesion's change between two substrates": "an error in a change of 0.68 J/m², against a bar of 0.45 and 0.60 for predicting no change"}}, "work_of_adhesion_J_per_m2": 0.49, "work_to_part_J_per_m2": 0.49, "work_to_part_before_sides_relax_J_per_m2": 0.66, "work_to_part_by_PET_MAD_J_per_m2": 0.27, "given_back_as_sides_relax_J_per_m2": {"film": 0.13, "ceramic": 0.04}, "contact_angle_degrees": 126, "metal_surface_energy_J_per_m2": 1.21, "ceramic_surface_energy_mean_of_both_faces_J_per_m2": 0.21, "first_layer_above_highest_ceramic_atom_angstrom": 3.24, "first_layer_to_nearest_ceramic_atom": {"Y–K": {"least_angstrom": 3.86, "mean_angstrom": 3.97, "film_atoms": 12, "film_atoms_near_the_least": 11, "near_means_within_angstrom": 0.35}, "Y–Cl": {"least_angstrom": 2.81, "mean_angstrom": 3.73, "film_atoms": 12, "film_atoms_near_the_least": 6, "near_means_within_angstrom": 0.35}}, "in_the_top_angstrom_of_a_cell_of_the_bare_face": "1 Cl and 1 K", "area_angstrom2": 136.1, "film_principal_strains": [0.029, -0.0535], "angle_as_laid_between_film_shortest_in_plane_bond_and_face_shortest_repeat_degrees": 11.3, "k_mesh": [3, 2, 1], "electron_barrier_with_HSE06_edges_eV": 1.13, "ceramic_HSE06_gap_on_its_mesh_eV": 6.6, "barrier_range_over_the_middle_atoms_eV": 0.42, "barrier_definition": "The bulk's HSE06 conduction edge, lined up on the electrostatic potential at the slab's middle atoms, less the slab's r²SCAN+rVV10 Fermi level. The range is the span of those atoms' line-ups. That span is between single sites of a thin, relaxed slab, and isn't the mean's error. In 173 test designs the innermost atoms alone moved the mean by at most about 0.25 eV.", "structure_relaxed_by_PET_MAD": {"cell_angstrom": [[4.409, 8.818, 0.0], [-13.227, 4.409, 0.0], [0.0, 0.0, 29.444]], "elements": ["K", "K", "K", "K", "K", "K", "K", "Cl", "Cl", "Cl", "Cl", "Cl", "Cl", "Cl", "K", "K", "K", "K", "K", "K", "K", "Cl", "Cl", "Cl", "Cl", "Cl", "Cl", "Cl", "K", "K", "K", "K", "K", "K", "K", "Cl", "Cl", "Cl", "Cl", "Cl", "Cl", "Cl", "Y", "Y", "Y", "Y", "Y", "Y", "Y", "Y", "Y", "Y", "Y", "Y", "Y", "Y", "Y", "Y", "Y", "Y", "Y", "Y", "Y", "Y", "Y", "Y", "Y", "Y", "Y", "Y", "Y", "Y", "Y", "Y", "Y", "Y", "Y", "Y", "Y", "Y", "Y", "Y", "Y", "Y", "Y", "Y", "Y", "Y", "Y", "Y"], "positions_angstrom": [[-6.612, 6.613, 5.518], [-6.612, 11.022, 5.518], [-2.203, 6.613, 5.518], [-6.612, 2.204, 5.518], [-11.021, 6.613, 5.518], [2.206, 6.613, 5.518], [-2.203, 2.204, 5.518], [-8.818, 4.409, 5.5], [-8.818, 8.818, 5.5], [-4.409, 4.409, 5.5], [-4.409, 8.818, 5.5], [0.0, 0.0, 5.5], [0.0, 4.409, 5.5], [0.0, 8.818, 5.5], [-8.818, 4.409, 8.635], [-8.818, 8.818, 8.635], [-4.409, 4.409, 8.635], [-4.409, 8.818, 8.635], [0.0, 0.0, 8.635], [0.0, 4.409, 8.635], [0.0, 8.818, 8.635], [-6.613, 6.613, 8.635], [-6.613, 11.022, 8.635], [-2.204, 6.613, 8.635], [-6.613, 2.204, 8.635], [-11.022, 6.613, 8.635], [2.204, 6.613, 8.635], [-2.204, 2.204, 8.635], [-6.58, 6.717, 11.719], [-6.55, 10.963, 11.86], [-2.274, 6.604, 11.838], [-2.347, 11.011, 11.763], [-11.228, 6.669, 11.873], [1.994, 6.522, 11.75], [-2.24, 2.22, 11.752], [-8.808, 4.603, 12.112], [-8.909, 8.837, 12.036], [-4.553, 4.337, 12.137], [-4.406, 8.8, 11.604], [-0.175, -0.182, 12.241], [-0.156, 4.395, 11.598], [-0.043, 8.907, 12.103], [3.651, 8.232, 15.006], [1.081, 5.514, 15.57], [-1.59, 2.944, 15.557], [0.206, 9.127, 14.929], [-2.27, 6.597, 15.707], [-4.891, 4.125, 14.96], [-3.012, 10.258, 15.6], [-5.694, 7.702, 15.492], [-8.301, 5.0, 14.902], [-6.347, 11.362, 15.708], [-8.943, 8.841, 14.869], [1.875, 1.879, 15.769], [-0.42, 1.215, 18.192], [1.399, 7.587, 18.101], [-1.121, 4.878, 18.283], [-3.809, 2.356, 18.034], [-1.857, 8.595, 18.275], [-4.491, 5.992, 18.17], [-7.065, 3.524, 18.102], [-5.203, 9.628, 18.273], [-7.886, 7.105, 17.992], [-10.312, 4.492, 18.329], [-8.589, 10.772, 18.062], [2.167, 3.86, 18.322], [3.406, 8.043, 21.102], [0.834, 5.471, 21.102], [-1.738, 2.899, 21.102], [0.099, 9.145, 21.102], [-2.473, 6.573, 21.102], [-5.044, 4.001, 21.102], [-3.208, 10.247, 21.102], [-5.779, 7.676, 21.102], [-8.351, 5.104, 21.102], [-6.514, 11.35, 21.102], [-9.086, 8.778, 21.102], [1.569, 1.797, 21.102], [-0.391, 1.307, 23.944], [1.446, 7.553, 23.944], [-1.126, 4.981, 23.944], [-3.697, 2.409, 23.944], [-1.86, 8.655, 23.944], [-4.432, 6.083, 23.944], [-7.004, 3.512, 23.944], [-5.167, 9.758, 23.944], [-7.739, 7.186, 23.944], [-10.311, 4.614, 23.944], [-8.474, 10.86, 23.944], [2.181, 3.879, 23.944]]}, "structure_relaxed_by_DFT": {"cell_angstrom": [[4.409, 8.818, 0.0], [-13.227, 4.409, 0.0], [0.0, 0.0, 29.444]], "elements": ["K", "K", "K", "K", "K", "K", "K", "Cl", "Cl", "Cl", "Cl", "Cl", "Cl", "Cl", "K", "K", "K", "K", "K", "K", "K", "Cl", "Cl", "Cl", "Cl", "Cl", "Cl", "Cl", "K", "K", "K", "K", "K", "K", "K", "Cl", "Cl", "Cl", "Cl", "Cl", "Cl", "Cl", "Y", "Y", "Y", "Y", "Y", "Y", "Y", "Y", "Y", "Y", "Y", "Y", "Y", "Y", "Y", "Y", "Y", "Y", "Y", "Y", "Y", "Y", "Y", "Y", "Y", "Y", "Y", "Y", "Y", "Y", "Y", "Y", "Y", "Y", "Y", "Y", "Y", "Y", "Y", "Y", "Y", "Y", "Y", "Y", "Y", "Y", "Y", "Y"], "positions_angstrom": [[-6.612, 6.613, 5.518], [-6.612, 11.022, 5.518], [-2.203, 6.613, 5.518], [-6.612, 2.204, 5.518], [-11.021, 6.613, 5.518], [2.206, 6.613, 5.518], [-2.203, 2.204, 5.518], [-8.818, 4.409, 5.5], [-8.818, 8.818, 5.5], [-4.409, 4.409, 5.5], [-4.409, 8.818, 5.5], [0.0, 0.0, 5.5], [0.0, 4.409, 5.5], [0.0, 8.818, 5.5], [-8.818, 4.409, 8.635], [-8.818, 8.818, 8.635], [-4.409, 4.409, 8.635], [-4.409, 8.818, 8.635], [0.0, 0.0, 8.635], [0.0, 4.409, 8.635], [0.0, 8.818, 8.635], [-6.613, 6.613, 8.635], [-6.613, 11.022, 8.635], [-2.204, 6.613, 8.635], [-6.613, 2.204, 8.635], [-11.022, 6.613, 8.635], [2.204, 6.613, 8.635], [-2.204, 2.204, 8.635], [-6.681, 6.55, 11.585], [-6.603, 11.065, 11.792], [-2.216, 6.556, 11.849], [-2.37, 10.865, 11.827], [-11.204, 6.58, 11.852], [2.041, 6.45, 11.693], [-2.224, 2.223, 11.655], [-8.792, 4.472, 11.913], [-8.821, 8.785, 11.842], [-4.547, 4.322, 11.938], [-4.594, 8.639, 11.925], [-0.198, -0.167, 11.925], [-0.118, 4.349, 11.573], [0.032, 8.859, 11.885], [3.837, 8.367, 14.782], [1.395, 5.494, 15.529], [-1.434, 3.062, 15.378], [0.372, 9.146, 14.698], [-2.01, 6.732, 15.716], [-4.791, 4.339, 14.781], [-2.658, 10.4, 15.711], [-5.166, 8.06, 14.815], [-8.248, 4.901, 14.749], [-6.26, 11.365, 15.622], [-8.713, 8.833, 14.648], [2.062, 1.92, 15.707], [-0.375, 1.236, 18.043], [1.39, 7.645, 17.937], [-1.052, 4.839, 18.216], [-3.8, 2.376, 17.796], [-1.79, 8.604, 18.363], [-4.414, 6.08, 17.98], [-7.008, 3.619, 18.123], [-5.151, 9.605, 18.129], [-7.774, 7.116, 17.634], [-10.262, 4.47, 18.259], [-8.63, 10.777, 17.87], [2.276, 3.81, 18.334], [3.456, 8.095, 20.981], [0.884, 5.523, 20.981], [-1.688, 2.952, 20.981], [0.149, 9.197, 20.981], [-2.423, 6.626, 20.981], [-4.995, 4.054, 20.981], [-3.158, 10.3, 20.981], [-5.73, 7.728, 20.981], [-8.302, 5.156, 20.981], [-6.465, 11.402, 20.981], [-9.036, 8.83, 20.981], [1.618, 1.849, 20.981], [-0.341, 1.359, 23.823], [1.496, 7.605, 23.823], [-1.076, 5.034, 23.823], [-3.648, 2.462, 23.823], [-1.811, 8.708, 23.823], [-4.383, 6.136, 23.823], [-6.954, 3.564, 23.823], [-5.117, 9.81, 23.823], [-7.689, 7.238, 23.823], [-10.261, 4.666, 23.823], [-8.424, 10.912, 23.823], [2.231, 3.931, 23.823]]}, "notes_on_the_results": {"warnings": ["The ceramic itself would cleave for less than the work of adhesion, at 0.41 J/m²."]}, "run_times": ["search of a film's placings with PET-MAD (90 atoms): 73 s on 16 vCPUs (AMD EPYC).", "r²SCAN+rVV10 relaxation of a slab, 5 runs (42 to 90 atoms): 20 to 367 s each on 16 vCPUs (AMD EPYC).", "r²SCAN+rVV10 relaxation of a joined cell (90 atoms): 444 s on 16 vCPUs (Intel Xeon).", "r²SCAN+rVV10 relaxation of a bare slab, 2 runs (42 atoms): 51 to 60 s each on 16 vCPUs (AMD EPYC).", "r²SCAN+rVV10 relaxation of a bare film in the DFT code, 2 runs (48 atoms): 34 to 426 s each on 16 vCPUs (AMD EPYC, Intel Xeon).", "r²SCAN+rVV10 single point of a crystal (2 atoms): 8 s on 16 vCPUs (Intel Xeon).", "HSE06 single point of a crystal (2 atoms): 11 s on 16 vCPUs (Intel Xeon).", "r²SCAN+rVV10 single point of a joined cell (90 atoms): 41 s on 16 vCPUs (AMD EPYC)."]}